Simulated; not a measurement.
{"formula": "SmAuAs2", "space_group": "Cmce", "property": "electron–phonon coupling and superconductivity", "method": {"name": "An attempt at harmonic phonons and their coupling to the electrons by linear response in r²SCAN, without spin–orbit coupling", "program": "our DFT code", "known_error": "In our tests, several metals that have been made had an imaginary phonon in PBEsol, and of the 48 that didn't, three had one in r²SCAN."}, "notes": ["The remaining notes are on the crystal's structure and ground state.", "Sm is calculated as trivalent, with its 4f electrons held in the core, so their moment and levels are left out. Its PAW file is pslibrary's, regenerated with an added f projector that was set by agreement with VASP.", "The ground state's values with spin–orbit coupling are our DFT code's without it, plus the changes that VASP finds in r²SCAN, since our DFT code can't add it with our PAW files that hold 4f electrons in the core."], "structure": {"cell": {"a": 5.721, "b": 5.735, "c": 20.649}, "sites": [["Sm", "8f", 0, 0.2371, 0.1168], ["Au", "8e", 0.25, 0.4766, 0.25], ["As", "8d", 0.2791, 0, 0], ["As", "8f", 0, 0.2378, 0.3421]], "relaxed_in": "r²SCAN", "starting_structure": "a calculated one from the Materials Project"}, "values": {"electron_phonon_coupling_lambda": null, "superconducting_temperature_without_4f_moments_K": null}, "ground_state": {"method": "r²SCAN", "program": "our DFT code", "energy_above_hull_meV_per_atom": 59, "magnetic_order_without_4f_moments": "none"}, "notes_on_the_results": {"notes": ["No value is given. In r²SCAN it has an imaginary harmonic phonon, of 11.1i meV at q = (0.67, 0, 0) in the reciprocal axes of the cell that is given. The crystal may distort, or be held by its atoms' own motion, or the functional may be wrong. In that phonon, As has 98% of the atoms' mean square displacement. That displacement is 96% along b. Of the mean square motion between As and its nearest neighbours (As, Sm and Au), 1% is along the bonds and the rest across them. Spin–orbit coupling is left out, which may matter with Au."]}, "run_times": {"this_property": ["Our DFT code, r²SCAN single point (16 atoms, 32 k-points): 17 s on 4 vCPUs (Intel Xeon).", "Our DFT code, r²SCAN single point (16 atoms, 288 k-points): 23 s on 16 vCPUs (Intel Xeon).", "Our DFT code, r²SCAN relaxation, 2 runs (16 atoms, 5 steps): 25 s (128 k-points) and 64 s (288 k-points) on 16 vCPUs (Intel Xeon).", "Our DFT code, r²SCAN DFPT electron–phonon coupling with its ground state, Boltzmann resistivity and Eliashberg equations, stopped early after an imaginary phonon (16 atoms, 243 k-points, 9-point q-mesh): 16 min on 60 vCPUs (Intel Xeon).", "Together these used 17 vCPU-hours."]}}